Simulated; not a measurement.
{"formula": "Cs2KTiF6", "space_group": "Immm", "property": "band gap", "method": {"name": "HSE06, without phonons or spin–orbit coupling", "program": "dft", "known_error": "In our tests on 44 magnetic insulators of 3d metals, HSE06 missed the measured gap, mostly an edge of absorption, by 0.7 eV on average, and was usually too wide."}, "notes": ["Excitations within a partly filled d shell can absorb light far below this gap.", "Coordinates of k are in the reciprocal axes of the conventional cell.", "The remaining notes are on the crystal's structure and ground state.", "r²SCAN+U can choose the wrong magnetic order, or give one to a crystal that really has none.", "A U can give moments to a compound with one d electron that really has none, as it does the metal SrVO₃, and VO₂, whose ions really pair.", "With a U, an order of the d orbitals can distort a crystal far more than it really does."], "caution": "The crystal's structure or ground state is in some doubt; see the notes after the results.", "values": {"band_gap_eV": 3.26, "gap_type": "direct", "valence_top_at": "zone-boundary point k = (0, 0, 1)", "conduction_bottom_at": "zone-boundary point k = (0, 0, 1)", "least_direct_gap_eV": 3.26, "sizes_of_the_largest_moments_within_atomic_spheres_μB": {"Ti": 0.72}}, "structure": {"cell": {"a": 6.371, "b": 6.472, "c": 9.158}, "sites": [["Cs", "4i", 0, 0, 0.2513], ["K", "2b", 0, 0.5, 0.5], ["Ti", "2d", 0.5, 0, 0.5], ["F", "4j", 0.5, 0, 0.2803], ["F", "8n", 0.2142, 0.2798, 0]], "relaxed_in": "r²SCAN+U (U = 1.4 eV on Ti)", "starting_structure": "a measured one from the Crystallography Open Database"}, "ground_state": {"method": "r²SCAN+U", "program": "dft", "energy_above_hull_meV_per_atom": 0, "band_gap_eV": 1.98, "magnetic_order": "ferromagnetic", "kind_of_order_is_decided_in_this_method": false}, "notes_on_the_results": {"notes": ["Both edges belong to the majority spin.", "The remaining notes are on the crystal's structure and ground state.", "The crystal's relaxation began in space group Fm-3m with 10 atoms in the primitive cell, and didn't keep that symmetry.", "The magnetic order is undecided, since the lowest states are too close to rank with confidence."]}, "run_times": {"this_property": ["HSE06 single point with band energies (10 atoms, 48 k-points, bands at 3 k-points, spin-polarised): 20 s on 16 vCPUs (AMD EPYC)."]}}